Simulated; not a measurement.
{"series": "Cl atoms in place of O in amorphous Ga–Zn oxide (Ga:Zn = 5:1)", "what_changes": "the site, named by the metals about the O that was taken out", "about": "These values are gathered from the members' own records, and the series may have further members that aren't given here. A pair of members is compared in the methods that have both. The methods disagree on it if two put it in opposite orders, each by more than any stated margin, and it's otherwise too close to tell if one is within that margin. Signs are counted likewise. A percentage is null where the mean size is within the margin. Agreement between methods doesn't show that they're right.", "quantities": [{"quantity": "the level (+1/−1) from the conduction edge, in eV", "methods_and_checks": ["Plane-wave PAW DFT in our DFT code, in periodic amorphous cells of about 72 metal atoms that a learned potential quenched and r²SCAN relaxed. r²SCAN found the structures, and the hybrids are single points there. DD-PBE0 has 1/ε∞ of exact exchange, and HISS is a double range-separated hybrid. Each site is an O that was chosen at random, apart from its cell's others. \"HSE06, relaxed\" is no single point, but has each structure converged again in HSE06. At each charge DFT relaxed starting structures about the site. Where a first round of those gave a form of the wanted sort, with an even number of electrons, a learned potential proposed more. The lowest form of that sort was taken, which needn't be the lowest in the cell. Where hops were searched, it then settled, step by step, into any lower minimum that it reaches with its charge kept, either over less than 0.2 eV or, if that minimum is no hop away, by a way no higher than its lowest hop. The film wasn't annealed about it. At +1 it's the ion Cl⁻ at the chosen O's site, or within 2.5 Å of it. At −1, r²SCAN searched for a form that traps two further electrons on metals, of which one lies within 4.2 Å of that site or of the ion. Where there is none, or the level (+1/−1) lies over the conduction edge, it's a shallow donor as far as this search shows, and any such trap is at most metastable. Its starts had the ion at or beside its site, so that form and level are for an ion that has had no time to diffuse away. Parting into a neutral vacancy and a distant ion is often lower, and is estimated apart, where both were calculated. That adds the vacancy's formation energy to that of the added ion that is its cell's lowest in r²SCAN, with no interaction or barrier. Charge 0 wasn't searched, since all three traps of one electron that we tested gave it to the band in a larger cell. A formation energy has the Fermi level at the same method's conduction edge, counts Cl from ½Cl₂ and O from ½O₂ at rest, and has Kumagai and Oba's correction for a charge's images. A level (q/q′) is the Fermi level at which those charges' lowest forms tie. Unless they say otherwise, levels are counted from the same method's conduction edge in the perfect cell, with its atoms at rest, so a positive one is in the band. The valence edge is that cell's highest filled level, and a level under it means that the holes would rather be in the band. Two charges' forms may lie at different places, and what is calculated from both then includes the energy of that move. A site that has no such form, as one that traps nothing, has no value. At 30 sites of ten such defects in three compositions, r²SCAN's search was repeated with up to twice the starts and other random shakes. Of their 55 forms, 51 kept their energy within 0.05 eV. The other four differed by 0.3 to 0.5 eV (20 to 35% of r²SCAN's mean gap), two each way, so a search can miss a lower form. The two that fell were among the five traps beside F or Cl, so the level (+1/−1) may well be too high, there by 0.15 eV. In cells four times as large, relaxed again in r²SCAN at the lower cutoff and with no new search, 55 formation energies moved by 0.13 eV, and 39 levels by 0.12 (root mean squares; both about 9% of that gap). Those of charged added O, of two holes and of two trapped electrons moved by up to 0.5. At the same structures, 16 r²SCAN levels differed in VASP by 0.04 eV, and 47 formation energies by 0.08 (root mean squares; 3 and 6% of that gap). At 15 sites this defect's formation energy at +1 was higher there, by 0.13 eV (9%) on average, for a reason that we haven't traced. From each method's conduction edge, 27 two-electron levels of added O, and of N, F or Cl in an O's place, lay on average 0.60 eV higher in r²SCAN than in the RPA with G₀W₀'s edge, and 0.42 higher in HSE06 (20 and 14% of G₀W₀'s gap). DD-PBE0's and HISS's differed from the RPA's by 2 and 4% of it (root mean squares). No energy or level of this defect in an amorphous film was compared with a measurement, so those and their trends with composition are unchecked. In crystals, the enthalpies of making ZnCl₂, GaCl₃ and InCl₃ from their metals' oxides and Cl₂, with O₂ given off, were compared with measured ones, at 298 K and with r²SCAN's harmonic modes. HSE06's were 0.06 eV off for each Cl (a root mean square; 25% of these small enthalpies), within our bar of 0.2 eV, r²SCAN's 28%, DD-PBE0's 24% and HISS's 9%. HSE06's changes between metals were off by 12% of the measured changes, within our bar of 50%. None has dispersion, which would lower these open crystals, so errors may cancel there. HSE06's gap of amorphous InGaZnO₄ is 21% under measured ones, and DD-PBE0's and HISS's are 8 to 9% over."], "members": [{"member": "cell 1, site 151 (Ga2Zn2)", "r²SCAN": 0.4, "HSE06": 0.15, "DD-PBE0": -0.39, "HISS": -0.26, "HSE06, relaxed": 0.12}, {"member": "cell 2, site 108 (Ga3)", "note": "Its charges' forms lie 2.3 Å apart.", "r²SCAN": -0.45, "HSE06": -0.71, "DD-PBE0": -1.22, "HISS": -1.03, "HSE06, relaxed": -0.73}, {"member": "cell 3, site 162 (Ga3)", "r²SCAN": 0.25, "HSE06": 0.02, "DD-PBE0": -0.5, "HISS": -0.29, "HSE06, relaxed": -0.01}, {"member": "cell 4, site 169 (Ga3)", "note": "Its defect led to a lower form of the cell. A form of it settled lower while its hops were searched.", "r²SCAN": 0.12, "HSE06": -0.07, "DD-PBE0": -0.52, "HISS": -0.25, "HSE06, relaxed": -0.1}, {"member": "cell 5, site 133 (Ga2Zn)", "note": "Its charges' forms lie 3.0 Å apart.", "r²SCAN": 0.42, "HSE06": 0.21, "DD-PBE0": -0.26, "HISS": 0.0, "HSE06, relaxed": 0.18}, {"member": "cell 6, site 113 (Ga3)", "note": "Its charges' forms lie 2.5 Å apart.", "r²SCAN": 0.42, "HSE06": 0.2, "DD-PBE0": -0.29, "HISS": -0.09, "HSE06, relaxed": 0.18}, {"member": "cell 7, site 93 (Ga3)", "r²SCAN": -0.04, "HSE06": -0.33, "DD-PBE0": -0.87, "HISS": -0.69, "HSE06, relaxed": -0.36}, {"member": "cell 8, site 132 (Ga3)", "note": "A form of it settled lower while its hops were searched.", "r²SCAN": 0.65, "HSE06": 0.43, "DD-PBE0": -0.07, "HISS": 0.14, "HSE06, relaxed": 0.41}], "agreement": {"margin": 0.05, "all methods": {"on_each_member's_sign": {"agree": 1, "disagree": 6, "too_close_to_tell": 1}, "on_each_pair's_order": {"agree": 22, "disagree": 0, "too_close_to_tell": 6}}, "HSE06 against r²SCAN": {"on_each_member's_sign": {"agree": 5, "disagree": 1, "too_close_to_tell": 2}, "on_each_pair's_order": {"agree": 25, "disagree": 0, "too_close_to_tell": 3}, "mean_difference": -0.234, "mean_absolute_difference_as_percent_of_the_mean_size": 68.0, "mean_absolute_difference_in_changes_between_members_as_percent_of_their_mean_size": 9.5}, "DD-PBE0 against r²SCAN": {"on_each_member's_sign": {"agree": 1, "disagree": 6, "too_close_to_tell": 1}, "on_each_pair's_order": {"agree": 24, "disagree": 0, "too_close_to_tell": 4}, "mean_difference": -0.736, "mean_absolute_difference_as_percent_of_the_mean_size": 214.2, "mean_absolute_difference_in_changes_between_members_as_percent_of_their_mean_size": 18.9}, "HISS against r²SCAN": {"on_each_member's_sign": {"agree": 2, "disagree": 4, "too_close_to_tell": 2}, "on_each_pair's_order": {"agree": 22, "disagree": 0, "too_close_to_tell": 6}, "mean_difference": -0.53, "mean_absolute_difference_as_percent_of_the_mean_size": 154.2, "mean_absolute_difference_in_changes_between_members_as_percent_of_their_mean_size": 31.0}, "HSE06, relaxed against r²SCAN": {"on_each_member's_sign": {"agree": 5, "disagree": 1, "too_close_to_tell": 2}, "on_each_pair's_order": {"agree": 25, "disagree": 0, "too_close_to_tell": 3}, "mean_difference": -0.26, "mean_absolute_difference_as_percent_of_the_mean_size": 75.6, "mean_absolute_difference_in_changes_between_members_as_percent_of_their_mean_size": 9.4}}}, {"quantity": "the formation energy at charge +1, in eV", "methods_and_checks": ["Plane-wave PAW DFT in our DFT code, in periodic amorphous cells of about 72 metal atoms that a learned potential quenched and r²SCAN relaxed. r²SCAN found the structures, and the hybrids are single points there. DD-PBE0 has 1/ε∞ of exact exchange, and HISS is a double range-separated hybrid. Each site is an O that was chosen at random, apart from its cell's others. \"HSE06, relaxed\" is no single point, but has each structure converged again in HSE06. At each charge DFT relaxed starting structures about the site. Where a first round of those gave a form of the wanted sort, with an even number of electrons, a learned potential proposed more. The lowest form of that sort was taken, which needn't be the lowest in the cell. Where hops were searched, it then settled, step by step, into any lower minimum that it reaches with its charge kept, either over less than 0.2 eV or, if that minimum is no hop away, by a way no higher than its lowest hop. The film wasn't annealed about it. At +1 it's the ion Cl⁻ at the chosen O's site, or within 2.5 Å of it. At −1, r²SCAN searched for a form that traps two further electrons on metals, of which one lies within 4.2 Å of that site or of the ion. Where there is none, or the level (+1/−1) lies over the conduction edge, it's a shallow donor as far as this search shows, and any such trap is at most metastable. Its starts had the ion at or beside its site, so that form and level are for an ion that has had no time to diffuse away. Parting into a neutral vacancy and a distant ion is often lower, and is estimated apart, where both were calculated. That adds the vacancy's formation energy to that of the added ion that is its cell's lowest in r²SCAN, with no interaction or barrier. Charge 0 wasn't searched, since all three traps of one electron that we tested gave it to the band in a larger cell. A formation energy has the Fermi level at the same method's conduction edge, counts Cl from ½Cl₂ and O from ½O₂ at rest, and has Kumagai and Oba's correction for a charge's images. A level (q/q′) is the Fermi level at which those charges' lowest forms tie. Unless they say otherwise, levels are counted from the same method's conduction edge in the perfect cell, with its atoms at rest, so a positive one is in the band. The valence edge is that cell's highest filled level, and a level under it means that the holes would rather be in the band. Two charges' forms may lie at different places, and what is calculated from both then includes the energy of that move. A site that has no such form, as one that traps nothing, has no value. At 30 sites of ten such defects in three compositions, r²SCAN's search was repeated with up to twice the starts and other random shakes. Of their 55 forms, 51 kept their energy within 0.05 eV. The other four differed by 0.3 to 0.5 eV (20 to 35% of r²SCAN's mean gap), two each way, so a search can miss a lower form. The two that fell were among the five traps beside F or Cl, so the level (+1/−1) may well be too high, there by 0.15 eV. In cells four times as large, relaxed again in r²SCAN at the lower cutoff and with no new search, 55 formation energies moved by 0.13 eV, and 39 levels by 0.12 (root mean squares; both about 9% of that gap). Those of charged added O, of two holes and of two trapped electrons moved by up to 0.5. At the same structures, 16 r²SCAN levels differed in VASP by 0.04 eV, and 47 formation energies by 0.08 (root mean squares; 3 and 6% of that gap). At 15 sites this defect's formation energy at +1 was higher there, by 0.13 eV (9%) on average, for a reason that we haven't traced. From each method's conduction edge, 27 two-electron levels of added O, and of N, F or Cl in an O's place, lay on average 0.60 eV higher in r²SCAN than in the RPA with G₀W₀'s edge, and 0.42 higher in HSE06 (20 and 14% of G₀W₀'s gap). DD-PBE0's and HISS's differed from the RPA's by 2 and 4% of it (root mean squares). No energy or level of this defect in an amorphous film was compared with a measurement, so those and their trends with composition are unchecked. In crystals, the enthalpies of making ZnCl₂, GaCl₃ and InCl₃ from their metals' oxides and Cl₂, with O₂ given off, were compared with measured ones, at 298 K and with r²SCAN's harmonic modes. HSE06's were 0.06 eV off for each Cl (a root mean square; 25% of these small enthalpies), within our bar of 0.2 eV, r²SCAN's 28%, DD-PBE0's 24% and HISS's 9%. HSE06's changes between metals were off by 12% of the measured changes, within our bar of 50%. None has dispersion, which would lower these open crystals, so errors may cancel there. HSE06's gap of amorphous InGaZnO₄ is 21% under measured ones, and DD-PBE0's and HISS's are 8 to 9% over."], "members": [{"member": "cell 1, site 151 (Ga2Zn2)", "note": "Its own metals are GaZn2.", "r²SCAN": 2.99, "HSE06": 3.4, "DD-PBE0": 3.94, "HISS": 3.92, "HSE06, relaxed": 3.42}, {"member": "cell 2, site 108 (Ga3)", "note": "Its own metals are Ga2.", "r²SCAN": 3.05, "HSE06": 3.47, "DD-PBE0": 3.98, "HISS": 3.87, "HSE06, relaxed": 3.49}, {"member": "cell 3, site 162 (Ga3)", "note": "Its own metals are Ga2.", "r²SCAN": 2.9, "HSE06": 3.29, "DD-PBE0": 3.87, "HISS": 3.87, "HSE06, relaxed": 3.31}, {"member": "cell 4, site 169 (Ga3)", "note": "Its own metals are Ga2. Its defect led to a lower form of the cell. A form of it settled lower while its hops were searched.", "r²SCAN": 1.81, "HSE06": 2.14, "DD-PBE0": 2.61, "HISS": 2.54, "HSE06, relaxed": 2.16}, {"member": "cell 5, site 133 (Ga2Zn)", "r²SCAN": 2.44, "HSE06": 2.75, "DD-PBE0": 3.2, "HISS": 3.06, "HSE06, relaxed": 2.78}, {"member": "cell 6, site 113 (Ga3)", "note": "Its own metals are Ga2.", "r²SCAN": 3.47, "HSE06": 3.85, "DD-PBE0": 4.38, "HISS": 4.4, "HSE06, relaxed": 3.87}, {"member": "cell 7, site 93 (Ga3)", "note": "Its own metals are Ga2.", "r²SCAN": 3.42, "HSE06": 3.84, "DD-PBE0": 4.4, "HISS": 4.41, "HSE06, relaxed": 3.86}, {"member": "cell 8, site 132 (Ga3)", "note": "A form of it settled lower while its hops were searched.", "r²SCAN": 2.62, "HSE06": 2.97, "DD-PBE0": 3.49, "HISS": 3.48, "HSE06, relaxed": 2.99}], "agreement": {"margin": 0.05, "all methods": {"on_each_member's_sign": {"agree": 8, "disagree": 0}, "on_each_pair's_order": {"agree": 24, "disagree": 0, "too_close_to_tell": 4}}, "HSE06 against r²SCAN": {"on_each_member's_sign": {"agree": 8, "disagree": 0}, "on_each_pair's_order": {"agree": 27, "disagree": 0, "too_close_to_tell": 1}, "mean_difference": 0.376, "mean_absolute_difference_as_percent_of_the_mean_size": 13.3, "mean_absolute_difference_in_changes_between_members_as_percent_of_their_mean_size": 7.9}, "DD-PBE0 against r²SCAN": {"on_each_member's_sign": {"agree": 8, "disagree": 0}, "on_each_pair's_order": {"agree": 26, "disagree": 0, "too_close_to_tell": 2}, "mean_difference": 0.896, "mean_absolute_difference_as_percent_of_the_mean_size": 31.6, "mean_absolute_difference_in_changes_between_members_as_percent_of_their_mean_size": 14.8}, "HISS against r²SCAN": {"on_each_member's_sign": {"agree": 8, "disagree": 0}, "on_each_pair's_order": {"agree": 24, "disagree": 0, "too_close_to_tell": 4}, "mean_difference": 0.856, "mean_absolute_difference_as_percent_of_the_mean_size": 30.2, "mean_absolute_difference_in_changes_between_members_as_percent_of_their_mean_size": 23.4}, "HSE06, relaxed against r²SCAN": {"on_each_member's_sign": {"agree": 8, "disagree": 0}, "on_each_pair's_order": {"agree": 27, "disagree": 0, "too_close_to_tell": 1}, "mean_difference": 0.398, "mean_absolute_difference_as_percent_of_the_mean_size": 14.0, "mean_absolute_difference_in_changes_between_members_as_percent_of_their_mean_size": 7.5}}}, {"quantity": "the formation energy at charge −1, in eV", "methods_and_checks": ["Plane-wave PAW DFT in our DFT code, in periodic amorphous cells of about 72 metal atoms that a learned potential quenched and r²SCAN relaxed. r²SCAN found the structures, and the hybrids are single points there. DD-PBE0 has 1/ε∞ of exact exchange, and HISS is a double range-separated hybrid. Each site is an O that was chosen at random, apart from its cell's others. \"HSE06, relaxed\" is no single point, but has each structure converged again in HSE06. At each charge DFT relaxed starting structures about the site. Where a first round of those gave a form of the wanted sort, with an even number of electrons, a learned potential proposed more. The lowest form of that sort was taken, which needn't be the lowest in the cell. Where hops were searched, it then settled, step by step, into any lower minimum that it reaches with its charge kept, either over less than 0.2 eV or, if that minimum is no hop away, by a way no higher than its lowest hop. The film wasn't annealed about it. At +1 it's the ion Cl⁻ at the chosen O's site, or within 2.5 Å of it. At −1, r²SCAN searched for a form that traps two further electrons on metals, of which one lies within 4.2 Å of that site or of the ion. Where there is none, or the level (+1/−1) lies over the conduction edge, it's a shallow donor as far as this search shows, and any such trap is at most metastable. Its starts had the ion at or beside its site, so that form and level are for an ion that has had no time to diffuse away. Parting into a neutral vacancy and a distant ion is often lower, and is estimated apart, where both were calculated. That adds the vacancy's formation energy to that of the added ion that is its cell's lowest in r²SCAN, with no interaction or barrier. Charge 0 wasn't searched, since all three traps of one electron that we tested gave it to the band in a larger cell. A formation energy has the Fermi level at the same method's conduction edge, counts Cl from ½Cl₂ and O from ½O₂ at rest, and has Kumagai and Oba's correction for a charge's images. A level (q/q′) is the Fermi level at which those charges' lowest forms tie. Unless they say otherwise, levels are counted from the same method's conduction edge in the perfect cell, with its atoms at rest, so a positive one is in the band. The valence edge is that cell's highest filled level, and a level under it means that the holes would rather be in the band. Two charges' forms may lie at different places, and what is calculated from both then includes the energy of that move. A site that has no such form, as one that traps nothing, has no value. At 30 sites of ten such defects in three compositions, r²SCAN's search was repeated with up to twice the starts and other random shakes. Of their 55 forms, 51 kept their energy within 0.05 eV. The other four differed by 0.3 to 0.5 eV (20 to 35% of r²SCAN's mean gap), two each way, so a search can miss a lower form. The two that fell were among the five traps beside F or Cl, so the level (+1/−1) may well be too high, there by 0.15 eV. In cells four times as large, relaxed again in r²SCAN at the lower cutoff and with no new search, 55 formation energies moved by 0.13 eV, and 39 levels by 0.12 (root mean squares; both about 9% of that gap). Those of charged added O, of two holes and of two trapped electrons moved by up to 0.5. At the same structures, 16 r²SCAN levels differed in VASP by 0.04 eV, and 47 formation energies by 0.08 (root mean squares; 3 and 6% of that gap). At 15 sites this defect's formation energy at +1 was higher there, by 0.13 eV (9%) on average, for a reason that we haven't traced. From each method's conduction edge, 27 two-electron levels of added O, and of N, F or Cl in an O's place, lay on average 0.60 eV higher in r²SCAN than in the RPA with G₀W₀'s edge, and 0.42 higher in HSE06 (20 and 14% of G₀W₀'s gap). DD-PBE0's and HISS's differed from the RPA's by 2 and 4% of it (root mean squares). No energy or level of this defect in an amorphous film was compared with a measurement, so those and their trends with composition are unchecked. In crystals, the enthalpies of making ZnCl₂, GaCl₃ and InCl₃ from their metals' oxides and Cl₂, with O₂ given off, were compared with measured ones, at 298 K and with r²SCAN's harmonic modes. HSE06's were 0.06 eV off for each Cl (a root mean square; 25% of these small enthalpies), within our bar of 0.2 eV, r²SCAN's 28%, DD-PBE0's 24% and HISS's 9%. HSE06's changes between metals were off by 12% of the measured changes, within our bar of 50%. None has dispersion, which would lower these open crystals, so errors may cancel there. HSE06's gap of amorphous InGaZnO₄ is 21% under measured ones, and DD-PBE0's and HISS's are 8 to 9% over."], "members": [{"member": "cell 1, site 151 (Ga2Zn2)", "note": "Its own metals are GaZn2.", "r²SCAN": 3.79, "HSE06": 3.69, "DD-PBE0": 3.16, "HISS": 3.4, "HSE06, relaxed": 3.67}, {"member": "cell 2, site 108 (Ga3)", "note": "Its own metals are Ga2.", "r²SCAN": 2.16, "HSE06": 2.06, "DD-PBE0": 1.54, "HISS": 1.82, "HSE06, relaxed": 2.03}, {"member": "cell 3, site 162 (Ga3)", "note": "Its own metals are Ga2.", "r²SCAN": 3.4, "HSE06": 3.33, "DD-PBE0": 2.88, "HISS": 3.3, "HSE06, relaxed": 3.29}, {"member": "cell 4, site 169 (Ga3)", "note": "Its own metals are Ga. Its defect led to a lower form of the cell.", "r²SCAN": 2.04, "HSE06": 2.0, "DD-PBE0": 1.56, "HISS": 2.05, "HSE06, relaxed": 1.96}, {"member": "cell 5, site 133 (Ga2Zn)", "note": "Its own metals are Ga3.", "r²SCAN": 3.29, "HSE06": 3.16, "DD-PBE0": 2.69, "HISS": 3.06, "HSE06, relaxed": 3.13}, {"member": "cell 6, site 113 (Ga3)", "note": "Its own metals are Ga2Zn.", "r²SCAN": 4.32, "HSE06": 4.26, "DD-PBE0": 3.79, "HISS": 4.23, "HSE06, relaxed": 4.22}, {"member": "cell 7, site 93 (Ga3)", "note": "Its own metals are Ga2.", "r²SCAN": 3.34, "HSE06": 3.17, "DD-PBE0": 2.65, "HISS": 3.03, "HSE06, relaxed": 3.14}, {"member": "cell 8, site 132 (Ga3)", "r²SCAN": 3.92, "HSE06": 3.84, "DD-PBE0": 3.35, "HISS": 3.76, "HSE06, relaxed": 3.81}], "agreement": {"margin": 0.05, "all methods": {"on_each_member's_sign": {"agree": 8, "disagree": 0}, "on_each_pair's_order": {"agree": 26, "disagree": 1, "too_close_to_tell": 1}}, "HSE06 against r²SCAN": {"on_each_member's_sign": {"agree": 8, "disagree": 0}, "on_each_pair's_order": {"agree": 27, "disagree": 0, "too_close_to_tell": 1}, "mean_difference": -0.0938, "mean_absolute_difference_as_percent_of_the_mean_size": 2.9, "mean_absolute_difference_in_changes_between_members_as_percent_of_their_mean_size": 5.2}, "DD-PBE0 against r²SCAN": {"on_each_member's_sign": {"agree": 8, "disagree": 0}, "on_each_pair's_order": {"agree": 26, "disagree": 0, "too_close_to_tell": 2}, "mean_difference": -0.58, "mean_absolute_difference_as_percent_of_the_mean_size": 17.7, "mean_absolute_difference_in_changes_between_members_as_percent_of_their_mean_size": 8.8}, "HISS against r²SCAN": {"on_each_member's_sign": {"agree": 8, "disagree": 0}, "on_each_pair's_order": {"agree": 26, "disagree": 1, "too_close_to_tell": 1}, "mean_difference": -0.201, "mean_absolute_difference_as_percent_of_the_mean_size": 6.2, "mean_absolute_difference_in_changes_between_members_as_percent_of_their_mean_size": 18.0}, "HSE06, relaxed against r²SCAN": {"on_each_member's_sign": {"agree": 8, "disagree": 0}, "on_each_pair's_order": {"agree": 27, "disagree": 0, "too_close_to_tell": 1}, "mean_difference": -0.126, "mean_absolute_difference_as_percent_of_the_mean_size": 3.8, "mean_absolute_difference_in_changes_between_members_as_percent_of_their_mean_size": 4.6}}}, {"quantity": "the Fermi level at which the ion at charge +1 would take two electrons and part into a neutral vacancy and a distant ion, from the conduction edge, in eV", "methods_and_checks": ["Plane-wave PAW DFT in our DFT code, in periodic amorphous cells of about 72 metal atoms that a learned potential quenched and r²SCAN relaxed. r²SCAN found the structures, and the hybrids are single points there. DD-PBE0 has 1/ε∞ of exact exchange, and HISS is a double range-separated hybrid. Each site is an O that was chosen at random, apart from its cell's others. \"HSE06, relaxed\" is no single point, but has each structure converged again in HSE06. At each charge DFT relaxed starting structures about the site. Where a first round of those gave a form of the wanted sort, with an even number of electrons, a learned potential proposed more. The lowest form of that sort was taken, which needn't be the lowest in the cell. Where hops were searched, it then settled, step by step, into any lower minimum that it reaches with its charge kept, either over less than 0.2 eV or, if that minimum is no hop away, by a way no higher than its lowest hop. The film wasn't annealed about it. At +1 it's the ion Cl⁻ at the chosen O's site, or within 2.5 Å of it. At −1, r²SCAN searched for a form that traps two further electrons on metals, of which one lies within 4.2 Å of that site or of the ion. Where there is none, or the level (+1/−1) lies over the conduction edge, it's a shallow donor as far as this search shows, and any such trap is at most metastable. Its starts had the ion at or beside its site, so that form and level are for an ion that has had no time to diffuse away. Parting into a neutral vacancy and a distant ion is often lower, and is estimated apart, where both were calculated. That adds the vacancy's formation energy to that of the added ion that is its cell's lowest in r²SCAN, with no interaction or barrier. Charge 0 wasn't searched, since all three traps of one electron that we tested gave it to the band in a larger cell. A formation energy has the Fermi level at the same method's conduction edge, counts Cl from ½Cl₂ and O from ½O₂ at rest, and has Kumagai and Oba's correction for a charge's images. A level (q/q′) is the Fermi level at which those charges' lowest forms tie. Unless they say otherwise, levels are counted from the same method's conduction edge in the perfect cell, with its atoms at rest, so a positive one is in the band. The valence edge is that cell's highest filled level, and a level under it means that the holes would rather be in the band. Two charges' forms may lie at different places, and what is calculated from both then includes the energy of that move. A site that has no such form, as one that traps nothing, has no value. At 30 sites of ten such defects in three compositions, r²SCAN's search was repeated with up to twice the starts and other random shakes. Of their 55 forms, 51 kept their energy within 0.05 eV. The other four differed by 0.3 to 0.5 eV (20 to 35% of r²SCAN's mean gap), two each way, so a search can miss a lower form. The two that fell were among the five traps beside F or Cl, so the level (+1/−1) may well be too high, there by 0.15 eV. In cells four times as large, relaxed again in r²SCAN at the lower cutoff and with no new search, 55 formation energies moved by 0.13 eV, and 39 levels by 0.12 (root mean squares; both about 9% of that gap). Those of charged added O, of two holes and of two trapped electrons moved by up to 0.5. At the same structures, 16 r²SCAN levels differed in VASP by 0.04 eV, and 47 formation energies by 0.08 (root mean squares; 3 and 6% of that gap). At 15 sites this defect's formation energy at +1 was higher there, by 0.13 eV (9%) on average, for a reason that we haven't traced. From each method's conduction edge, 27 two-electron levels of added O, and of N, F or Cl in an O's place, lay on average 0.60 eV higher in r²SCAN than in the RPA with G₀W₀'s edge, and 0.42 higher in HSE06 (20 and 14% of G₀W₀'s gap). DD-PBE0's and HISS's differed from the RPA's by 2 and 4% of it (root mean squares). No energy or level of this defect in an amorphous film was compared with a measurement, so those and their trends with composition are unchecked. In crystals, the enthalpies of making ZnCl₂, GaCl₃ and InCl₃ from their metals' oxides and Cl₂, with O₂ given off, were compared with measured ones, at 298 K and with r²SCAN's harmonic modes. HSE06's were 0.06 eV off for each Cl (a root mean square; 25% of these small enthalpies), within our bar of 0.2 eV, r²SCAN's 28%, DD-PBE0's 24% and HISS's 9%. HSE06's changes between metals were off by 12% of the measured changes, within our bar of 50%. None has dispersion, which would lower these open crystals, so errors may cancel there. HSE06's gap of amorphous InGaZnO₄ is 21% under measured ones, and DD-PBE0's and HISS's are 8 to 9% over."], "members": [{"member": "cell 1, site 151 (Ga2Zn2)", "r²SCAN": 0.02, "HSE06": -0.25, "DD-PBE0": -0.81, "HISS": -0.71, "HSE06, relaxed": -0.28}, {"member": "cell 2, site 108 (Ga3)", "r²SCAN": -0.59, "HSE06": -0.83, "DD-PBE0": -1.33, "HISS": -1.08, "HSE06, relaxed": -0.86}, {"member": "cell 3, site 162 (Ga3)", "r²SCAN": -0.12, "HSE06": -0.37, "DD-PBE0": -0.94, "HISS": -0.82, "HSE06, relaxed": -0.39}, {"member": "cell 5, site 133 (Ga2Zn)", "r²SCAN": 0.1, "HSE06": -0.16, "DD-PBE0": -0.7, "HISS": -0.53, "HSE06, relaxed": -0.18}, {"member": "cell 6, site 113 (Ga3)", "r²SCAN": -0.42, "HSE06": -0.64, "DD-PBE0": -1.17, "HISS": -1.0, "HSE06, relaxed": -0.67}, {"member": "cell 7, site 93 (Ga3)", "r²SCAN": -0.33, "HSE06": -0.6, "DD-PBE0": -1.17, "HISS": -1.04, "HSE06, relaxed": -0.63}, {"member": "cell 8, site 132 (Ga3)", "note": "A form of it settled lower while its hops were searched.", "r²SCAN": 0.4, "HSE06": 0.16, "DD-PBE0": -0.37, "HISS": -0.22, "HSE06, relaxed": 0.14}], "agreement": {"margin": 0.05, "all methods": {"on_each_member's_sign": {"agree": 4, "disagree": 2, "too_close_to_tell": 1}, "on_each_pair's_order": {"agree": 19, "disagree": 0, "too_close_to_tell": 2}}, "HSE06 against r²SCAN": {"on_each_member's_sign": {"agree": 5, "disagree": 1, "too_close_to_tell": 1}, "on_each_pair's_order": {"agree": 20, "disagree": 0, "too_close_to_tell": 1}, "mean_difference": -0.25, "mean_absolute_difference_as_percent_of_the_mean_size": 88.4, "mean_absolute_difference_in_changes_between_members_as_percent_of_their_mean_size": 5.3}, "DD-PBE0 against r²SCAN": {"on_each_member's_sign": {"agree": 4, "disagree": 2, "too_close_to_tell": 1}, "on_each_pair's_order": {"agree": 20, "disagree": 0, "too_close_to_tell": 1}, "mean_difference": -0.793, "mean_absolute_difference_as_percent_of_the_mean_size": 280.3, "mean_absolute_difference_in_changes_between_members_as_percent_of_their_mean_size": 11.7}, "HISS against r²SCAN": {"on_each_member's_sign": {"agree": 4, "disagree": 2, "too_close_to_tell": 1}, "on_each_pair's_order": {"agree": 19, "disagree": 0, "too_close_to_tell": 2}, "mean_difference": -0.637, "mean_absolute_difference_as_percent_of_the_mean_size": 225.3, "mean_absolute_difference_in_changes_between_members_as_percent_of_their_mean_size": 24.3}, "HSE06, relaxed against r²SCAN": {"on_each_member's_sign": {"agree": 5, "disagree": 1, "too_close_to_tell": 1}, "on_each_pair's_order": {"agree": 20, "disagree": 0, "too_close_to_tell": 1}, "mean_difference": -0.276, "mean_absolute_difference_as_percent_of_the_mean_size": 97.5, "mean_absolute_difference_in_changes_between_members_as_percent_of_their_mean_size": 5.5}}}, {"quantity": "the energy of filling the same site's vacancy from ½Cl₂, from charge 0 to +1, with electrons at the conduction edge, in eV", "methods_and_checks": ["Plane-wave PAW DFT in our DFT code, in periodic amorphous cells of about 72 metal atoms that a learned potential quenched and r²SCAN relaxed. r²SCAN found the structures, and the hybrids are single points there. DD-PBE0 has 1/ε∞ of exact exchange, and HISS is a double range-separated hybrid. Each site is an O that was chosen at random, apart from its cell's others. \"HSE06, relaxed\" is no single point, but has each structure converged again in HSE06. At each charge DFT relaxed starting structures about the site. Where a first round of those gave a form of the wanted sort, with an even number of electrons, a learned potential proposed more. The lowest form of that sort was taken, which needn't be the lowest in the cell. Where hops were searched, it then settled, step by step, into any lower minimum that it reaches with its charge kept, either over less than 0.2 eV or, if that minimum is no hop away, by a way no higher than its lowest hop. The film wasn't annealed about it. At +1 it's the ion Cl⁻ at the chosen O's site, or within 2.5 Å of it. At −1, r²SCAN searched for a form that traps two further electrons on metals, of which one lies within 4.2 Å of that site or of the ion. Where there is none, or the level (+1/−1) lies over the conduction edge, it's a shallow donor as far as this search shows, and any such trap is at most metastable. Its starts had the ion at or beside its site, so that form and level are for an ion that has had no time to diffuse away. Parting into a neutral vacancy and a distant ion is often lower, and is estimated apart, where both were calculated. That adds the vacancy's formation energy to that of the added ion that is its cell's lowest in r²SCAN, with no interaction or barrier. Charge 0 wasn't searched, since all three traps of one electron that we tested gave it to the band in a larger cell. A formation energy has the Fermi level at the same method's conduction edge, counts Cl from ½Cl₂ and O from ½O₂ at rest, and has Kumagai and Oba's correction for a charge's images. A level (q/q′) is the Fermi level at which those charges' lowest forms tie. Unless they say otherwise, levels are counted from the same method's conduction edge in the perfect cell, with its atoms at rest, so a positive one is in the band. The valence edge is that cell's highest filled level, and a level under it means that the holes would rather be in the band. Two charges' forms may lie at different places, and what is calculated from both then includes the energy of that move. A site that has no such form, as one that traps nothing, has no value. At 30 sites of ten such defects in three compositions, r²SCAN's search was repeated with up to twice the starts and other random shakes. Of their 55 forms, 51 kept their energy within 0.05 eV. The other four differed by 0.3 to 0.5 eV (20 to 35% of r²SCAN's mean gap), two each way, so a search can miss a lower form. The two that fell were among the five traps beside F or Cl, so the level (+1/−1) may well be too high, there by 0.15 eV. In cells four times as large, relaxed again in r²SCAN at the lower cutoff and with no new search, 55 formation energies moved by 0.13 eV, and 39 levels by 0.12 (root mean squares; both about 9% of that gap). Those of charged added O, of two holes and of two trapped electrons moved by up to 0.5. At the same structures, 16 r²SCAN levels differed in VASP by 0.04 eV, and 47 formation energies by 0.08 (root mean squares; 3 and 6% of that gap). At 15 sites this defect's formation energy at +1 was higher there, by 0.13 eV (9%) on average, for a reason that we haven't traced. From each method's conduction edge, 27 two-electron levels of added O, and of N, F or Cl in an O's place, lay on average 0.60 eV higher in r²SCAN than in the RPA with G₀W₀'s edge, and 0.42 higher in HSE06 (20 and 14% of G₀W₀'s gap). DD-PBE0's and HISS's differed from the RPA's by 2 and 4% of it (root mean squares). No energy or level of this defect in an amorphous film was compared with a measurement, so those and their trends with composition are unchecked. In crystals, the enthalpies of making ZnCl₂, GaCl₃ and InCl₃ from their metals' oxides and Cl₂, with O₂ given off, were compared with measured ones, at 298 K and with r²SCAN's harmonic modes. HSE06's were 0.06 eV off for each Cl (a root mean square; 25% of these small enthalpies), within our bar of 0.2 eV, r²SCAN's 28%, DD-PBE0's 24% and HISS's 9%. HSE06's changes between metals were off by 12% of the measured changes, within our bar of 50%. None has dispersion, which would lower these open crystals, so errors may cancel there. HSE06's gap of amorphous InGaZnO₄ is 21% under measured ones, and DD-PBE0's and HISS's are 8 to 9% over."], "members": [{"member": "cell 1, site 151 (Ga2Zn2)", "r²SCAN": -1.11, "HSE06": -0.5, "DD-PBE0": -0.05, "HISS": -0.23, "HSE06, relaxed": -0.47}, {"member": "cell 2, site 108 (Ga3)", "r²SCAN": -0.26, "HSE06": 0.34, "DD-PBE0": 0.75, "HISS": 0.43, "HSE06, relaxed": 0.36}, {"member": "cell 3, site 162 (Ga3)", "r²SCAN": -1.44, "HSE06": -0.85, "DD-PBE0": -0.37, "HISS": -0.65, "HSE06, relaxed": -0.84}, {"member": "cell 5, site 133 (Ga2Zn)", "r²SCAN": -1.22, "HSE06": -0.63, "DD-PBE0": -0.18, "HISS": -0.42, "HSE06, relaxed": -0.6}, {"member": "cell 6, site 113 (Ga3)", "r²SCAN": -0.2, "HSE06": 0.4, "DD-PBE0": 0.86, "HISS": 0.71, "HSE06, relaxed": 0.42}, {"member": "cell 7, site 93 (Ga3)", "r²SCAN": -0.59, "HSE06": 0.05, "DD-PBE0": 0.52, "HISS": 0.28, "HSE06, relaxed": 0.07}, {"member": "cell 8, site 132 (Ga3)", "r²SCAN": -1.97, "HSE06": -1.44, "DD-PBE0": -1.02, "HISS": -1.29, "HSE06, relaxed": -1.41}], "agreement": {"margin": 0.05, "all methods": {"on_each_member's_sign": {"agree": 3, "disagree": 3, "too_close_to_tell": 1}, "on_each_pair's_order": {"agree": 21, "disagree": 0}}, "HSE06 against r²SCAN": {"on_each_member's_sign": {"agree": 4, "disagree": 2, "too_close_to_tell": 1}, "on_each_pair's_order": {"agree": 21, "disagree": 0}, "mean_difference": 0.594, "mean_absolute_difference_as_percent_of_the_mean_size": 61.3, "mean_absolute_difference_in_changes_between_members_as_percent_of_their_mean_size": 4.6}, "DD-PBE0 against r²SCAN": {"on_each_member's_sign": {"agree": 3, "disagree": 3, "too_close_to_tell": 1}, "on_each_pair's_order": {"agree": 21, "disagree": 0}, "mean_difference": 1.04, "mean_absolute_difference_as_percent_of_the_mean_size": 107.5, "mean_absolute_difference_in_changes_between_members_as_percent_of_their_mean_size": 7.5}, "HISS against r²SCAN": {"on_each_member's_sign": {"agree": 4, "disagree": 3}, "on_each_pair's_order": {"agree": 21, "disagree": 0}, "mean_difference": 0.803, "mean_absolute_difference_as_percent_of_the_mean_size": 82.8, "mean_absolute_difference_in_changes_between_members_as_percent_of_their_mean_size": 13.9}, "HSE06, relaxed against r²SCAN": {"on_each_member's_sign": {"agree": 4, "disagree": 3}, "on_each_pair's_order": {"agree": 21, "disagree": 0}, "mean_difference": 0.617, "mean_absolute_difference_as_percent_of_the_mean_size": 63.6, "mean_absolute_difference_in_changes_between_members_as_percent_of_their_mean_size": 4.6}}}, {"quantity": "the energy of filling the same site's vacancy from ½Cl₂, from charge +2 to +1, with electrons at the conduction edge, in eV", "methods_and_checks": ["Plane-wave PAW DFT in our DFT code, in periodic amorphous cells of about 72 metal atoms that a learned potential quenched and r²SCAN relaxed. r²SCAN found the structures, and the hybrids are single points there. DD-PBE0 has 1/ε∞ of exact exchange, and HISS is a double range-separated hybrid. Each site is an O that was chosen at random, apart from its cell's others. \"HSE06, relaxed\" is no single point, but has each structure converged again in HSE06. At each charge DFT relaxed starting structures about the site. Where a first round of those gave a form of the wanted sort, with an even number of electrons, a learned potential proposed more. The lowest form of that sort was taken, which needn't be the lowest in the cell. Where hops were searched, it then settled, step by step, into any lower minimum that it reaches with its charge kept, either over less than 0.2 eV or, if that minimum is no hop away, by a way no higher than its lowest hop. The film wasn't annealed about it. At +1 it's the ion Cl⁻ at the chosen O's site, or within 2.5 Å of it. At −1, r²SCAN searched for a form that traps two further electrons on metals, of which one lies within 4.2 Å of that site or of the ion. Where there is none, or the level (+1/−1) lies over the conduction edge, it's a shallow donor as far as this search shows, and any such trap is at most metastable. Its starts had the ion at or beside its site, so that form and level are for an ion that has had no time to diffuse away. Parting into a neutral vacancy and a distant ion is often lower, and is estimated apart, where both were calculated. That adds the vacancy's formation energy to that of the added ion that is its cell's lowest in r²SCAN, with no interaction or barrier. Charge 0 wasn't searched, since all three traps of one electron that we tested gave it to the band in a larger cell. A formation energy has the Fermi level at the same method's conduction edge, counts Cl from ½Cl₂ and O from ½O₂ at rest, and has Kumagai and Oba's correction for a charge's images. A level (q/q′) is the Fermi level at which those charges' lowest forms tie. Unless they say otherwise, levels are counted from the same method's conduction edge in the perfect cell, with its atoms at rest, so a positive one is in the band. The valence edge is that cell's highest filled level, and a level under it means that the holes would rather be in the band. Two charges' forms may lie at different places, and what is calculated from both then includes the energy of that move. A site that has no such form, as one that traps nothing, has no value. At 30 sites of ten such defects in three compositions, r²SCAN's search was repeated with up to twice the starts and other random shakes. Of their 55 forms, 51 kept their energy within 0.05 eV. The other four differed by 0.3 to 0.5 eV (20 to 35% of r²SCAN's mean gap), two each way, so a search can miss a lower form. The two that fell were among the five traps beside F or Cl, so the level (+1/−1) may well be too high, there by 0.15 eV. In cells four times as large, relaxed again in r²SCAN at the lower cutoff and with no new search, 55 formation energies moved by 0.13 eV, and 39 levels by 0.12 (root mean squares; both about 9% of that gap). Those of charged added O, of two holes and of two trapped electrons moved by up to 0.5. At the same structures, 16 r²SCAN levels differed in VASP by 0.04 eV, and 47 formation energies by 0.08 (root mean squares; 3 and 6% of that gap). At 15 sites this defect's formation energy at +1 was higher there, by 0.13 eV (9%) on average, for a reason that we haven't traced. From each method's conduction edge, 27 two-electron levels of added O, and of N, F or Cl in an O's place, lay on average 0.60 eV higher in r²SCAN than in the RPA with G₀W₀'s edge, and 0.42 higher in HSE06 (20 and 14% of G₀W₀'s gap). DD-PBE0's and HISS's differed from the RPA's by 2 and 4% of it (root mean squares). No energy or level of this defect in an amorphous film was compared with a measurement, so those and their trends with composition are unchecked. In crystals, the enthalpies of making ZnCl₂, GaCl₃ and InCl₃ from their metals' oxides and Cl₂, with O₂ given off, were compared with measured ones, at 298 K and with r²SCAN's harmonic modes. HSE06's were 0.06 eV off for each Cl (a root mean square; 25% of these small enthalpies), within our bar of 0.2 eV, r²SCAN's 28%, DD-PBE0's 24% and HISS's 9%. HSE06's changes between metals were off by 12% of the measured changes, within our bar of 50%. None has dispersion, which would lower these open crystals, so errors may cancel there. HSE06's gap of amorphous InGaZnO₄ is 21% under measured ones, and DD-PBE0's and HISS's are 8 to 9% over."], "members": [{"member": "cell 1, site 151 (Ga2Zn2)", "r²SCAN": -2.21, "HSE06": -2.2, "DD-PBE0": -2.87, "HISS": -2.81, "HSE06, relaxed": -2.2}, {"member": "cell 3, site 162 (Ga3)", "r²SCAN": -1.67, "HSE06": -1.63, "DD-PBE0": -2.23, "HISS": -2.13, "HSE06, relaxed": -1.66}, {"member": "cell 5, site 133 (Ga2Zn)", "r²SCAN": -2.01, "HSE06": -2.0, "DD-PBE0": -2.67, "HISS": -2.64, "HSE06, relaxed": -2.04}, {"member": "cell 6, site 113 (Ga3)", "r²SCAN": -2.2, "HSE06": -2.12, "DD-PBE0": -2.79, "HISS": -2.77, "HSE06, relaxed": -2.15}, {"member": "cell 7, site 93 (Ga3)", "r²SCAN": -0.44, "HSE06": -0.29, "DD-PBE0": -0.82, "HISS": -0.62, "HSE06, relaxed": -0.31}, {"member": "cell 8, site 132 (Ga3)", "r²SCAN": -1.77, "HSE06": -1.73, "DD-PBE0": -2.38, "HISS": -2.28, "HSE06, relaxed": -1.76}], "agreement": {"margin": 0.05, "all methods": {"on_each_member's_sign": {"agree": 6, "disagree": 0}, "on_each_pair's_order": {"agree": 14, "disagree": 0, "too_close_to_tell": 1}}, "HSE06 against r²SCAN": {"on_each_member's_sign": {"agree": 6, "disagree": 0}, "on_each_pair's_order": {"agree": 14, "disagree": 0, "too_close_to_tell": 1}, "mean_difference": 0.055, "mean_absolute_difference_as_percent_of_the_mean_size": 3.2, "mean_absolute_difference_in_changes_between_members_as_percent_of_their_mean_size": 8.5}, "DD-PBE0 against r²SCAN": {"on_each_member's_sign": {"agree": 6, "disagree": 0}, "on_each_pair's_order": {"agree": 14, "disagree": 0, "too_close_to_tell": 1}, "mean_difference": -0.577, "mean_absolute_difference_as_percent_of_the_mean_size": 33.6, "mean_absolute_difference_in_changes_between_members_as_percent_of_their_mean_size": 16.1}, "HISS against r²SCAN": {"on_each_member's_sign": {"agree": 6, "disagree": 0}, "on_each_pair's_order": {"agree": 14, "disagree": 0, "too_close_to_tell": 1}, "mean_difference": -0.492, "mean_absolute_difference_as_percent_of_the_mean_size": 28.6, "mean_absolute_difference_in_changes_between_members_as_percent_of_their_mean_size": 25.6}, "HSE06, relaxed against r²SCAN": {"on_each_member's_sign": {"agree": 6, "disagree": 0}, "on_each_pair's_order": {"agree": 14, "disagree": 0, "too_close_to_tell": 1}, "mean_difference": 0.03, "mean_absolute_difference_as_percent_of_the_mean_size": 2.3, "mean_absolute_difference_in_changes_between_members_as_percent_of_their_mean_size": 8.6}}}, {"quantity": "the barrier of the lowest hop found at charge +1 (Cl moves to another place), in eV", "methods_and_checks": ["Plane-wave PAW DFT in our DFT code, in periodic amorphous cells of about 72 metal atoms that a learned potential quenched and r²SCAN relaxed. r²SCAN found the structures, and the hybrids are single points there. DD-PBE0 has 1/ε∞ of exact exchange, and HISS is a double range-separated hybrid. Each site is an O that was chosen at random, apart from its cell's others. \"HSE06, relaxed\" is no single point, but has each structure converged again in HSE06. At each charge DFT relaxed starting structures about the site. Where a first round of those gave a form of the wanted sort, with an even number of electrons, a learned potential proposed more. The lowest form of that sort was taken, which needn't be the lowest in the cell. Where hops were searched, it then settled, step by step, into any lower minimum that it reaches with its charge kept, either over less than 0.2 eV or, if that minimum is no hop away, by a way no higher than its lowest hop. The film wasn't annealed about it. At +1 it's the ion Cl⁻ at the chosen O's site, or within 2.5 Å of it. At −1, r²SCAN searched for a form that traps two further electrons on metals, of which one lies within 4.2 Å of that site or of the ion. Where there is none, or the level (+1/−1) lies over the conduction edge, it's a shallow donor as far as this search shows, and any such trap is at most metastable. Its starts had the ion at or beside its site, so that form and level are for an ion that has had no time to diffuse away. Parting into a neutral vacancy and a distant ion is often lower, and is estimated apart, where both were calculated. That adds the vacancy's formation energy to that of the added ion that is its cell's lowest in r²SCAN, with no interaction or barrier. Charge 0 wasn't searched, since all three traps of one electron that we tested gave it to the band in a larger cell. A hop moves the defect by over 1.5 Å, or changes which anions are bonded to each other. It keeps its charge all the way, and in r²SCAN has a barrier back of at least 0.15 eV. Ways on which the charge leaves for a band weren't aimed at, and don't count. A move of under 2.5 Å counts only if the ion both loses a metal and gains one. Changing places with an O was hardly searched. A hop may only cross the void that it's in, and leaving that can take several times as much, so the lowest doesn't show how mobile it is. Its hops were aimed at places between the film's atoms. Most leave its own site vacant, though an O may move in. Those by way of a second vacancy, which may be far lower, weren't searched. A hop's barrier is r²SCAN's highest saddle over the start, with no zero-point energy or correction for images. Where it has several, those within 0.1 eV of that one were tested too, and some lower ones, as where its prefactor is large. Its rate adds the waiting time over any of them that lengthens the wait by a quarter or more in some method. An untested one may still be the slowest. A rate is along that one way, and counts no time in any minimum but the start. A hop's end may fall further. A single hop may be undone, so these aren't the activation energies of diffusion. A hop is a site's lowest of its sort in r²SCAN, even where the defect would sooner ionise. A site has no value where none of that sort was converged, and may have none where its search suggests a lower one, so those that have one needn't be typical. Nor has it one in a method in which the hop is shallow, with a filled level at its start or a counted saddle over the conduction edge or within 0.3 eV of it. Of a site's hops that end with the same sort of bonds among anions, only the lowest counts, and none does where a lower way was left unjoined. At 14 sites of seven such defects in two compositions, r²SCAN's search was repeated with about twice the starts and paths. Two, of F and Cl in an O's place, found lower starts and hadn't ended. Of the others' 14 lowest barriers, eight stayed within 0.05 eV, and six fell, by 3 to 23%, so a lower hop is often missed. Converged again in cells four times as large, in r²SCAN at the lower cutoff, 13 barriers moved by 0.06 eV (root mean square; 4% of their mean), and one of them by about 20%. Another, which moves 26 atoms, didn't converge there. At the same structures, 94 r²SCAN barriers, none of them O₂'s, differed in VASP by 0.05 eV (root mean square; 4% of their mean), and the oxide ion's by 9%. Against the RPA at the same structures, 131 barriers of F, Cl, N₂ and the oxide ion differed by 8% in r²SCAN, 4% in HSE06, 5% in DD-PBE0 and 14% in HISS (root mean squares, over their mean of 1.3 eV). These defects' prefactors weren't tested, and nor was the harmonic approximation. We know of no measured barrier or rate that is surely this defect's, so these values are unchecked."], "members": [{"member": "cell 1, site 151 (Ga2Zn2)", "note": "Its own metals are GaZn2.", "r²SCAN": 1.84, "HSE06": 1.75, "DD-PBE0": 1.72, "HISS": 1.61, "HSE06, relaxed": 1.74}, {"member": "cell 2, site 108 (Ga3)", "note": "Its own metals are Ga2.", "r²SCAN": 0.86, "HSE06": 0.82, "DD-PBE0": 0.85, "HISS": 0.86, "HSE06, relaxed": 0.82}, {"member": "cell 3, site 162 (Ga3)", "note": "Its own metals are Ga2.", "r²SCAN": 1.05, "HSE06": 1.01, "DD-PBE0": 0.97, "HISS": 0.91, "HSE06, relaxed": 1.02}, {"member": "cell 4, site 169 (Ga3)", "note": "Its own metals are Ga2. Its defect led to a lower form of the cell. It starts from a lower form than the first search's, into which it settled.", "r²SCAN": 3.65, "HSE06": 3.7, "DD-PBE0": 3.65, "HISS": 3.59, "HSE06, relaxed": 3.69}, {"member": "cell 5, site 133 (Ga2Zn)", "r²SCAN": 1.56, "HSE06": 1.62, "DD-PBE0": 1.67, "HISS": 1.73, "HSE06, relaxed": 1.62}, {"member": "cell 6, site 113 (Ga3)", "note": "Its own metals are Ga2.", "r²SCAN": 1.66, "HSE06": 1.71, "DD-PBE0": 1.78, "HISS": 1.89, "HSE06, relaxed": 1.71}, {"member": "cell 7, site 93 (Ga3)", "note": "Its own metals are Ga2.", "r²SCAN": 0.42, "HSE06": 0.44, "DD-PBE0": 0.45, "HISS": 0.47, "HSE06, relaxed": 0.44}, {"member": "cell 8, site 132 (Ga3)", "note": "It starts from a lower form than the first search's, into which it settled.", "r²SCAN": 2.07, "HSE06": 2.09, "DD-PBE0": 2.1, "HISS": 2.09, "HSE06, relaxed": 2.09}], "agreement": {"margin": 0.05, "all methods": {"on_each_member's_sign": {"agree": 8, "disagree": 0}, "on_each_pair's_order": {"agree": 25, "disagree": 2, "too_close_to_tell": 1}}, "HSE06 against r²SCAN": {"on_each_member's_sign": {"agree": 8, "disagree": 0}, "on_each_pair's_order": {"agree": 27, "disagree": 0, "too_close_to_tell": 1}, "mean_difference": 0.00375, "mean_absolute_difference_as_percent_of_the_mean_size": 2.8, "mean_absolute_difference_in_changes_between_members_as_percent_of_their_mean_size": 5.7}, "DD-PBE0 against r²SCAN": {"on_each_member's_sign": {"agree": 8, "disagree": 0}, "on_each_pair's_order": {"agree": 26, "disagree": 1, "too_close_to_tell": 1}, "mean_difference": 0.01, "mean_absolute_difference_as_percent_of_the_mean_size": 3.8, "mean_absolute_difference_in_changes_between_members_as_percent_of_their_mean_size": 8.9}, "HISS against r²SCAN": {"on_each_member's_sign": {"agree": 8, "disagree": 0}, "on_each_pair's_order": {"agree": 25, "disagree": 2, "too_close_to_tell": 1}, "mean_difference": 0.005, "mean_absolute_difference_as_percent_of_the_mean_size": 6.9, "mean_absolute_difference_in_changes_between_members_as_percent_of_their_mean_size": 16.4}, "HSE06, relaxed against r²SCAN": {"on_each_member's_sign": {"agree": 8, "disagree": 0}, "on_each_pair's_order": {"agree": 27, "disagree": 0, "too_close_to_tell": 1}, "mean_difference": 0.0025, "mean_absolute_difference_as_percent_of_the_mean_size": 2.7, "mean_absolute_difference_in_changes_between_members_as_percent_of_their_mean_size": 5.7}}}]}